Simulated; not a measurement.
{"formula": "Na3Pu3SnSe8", "space_group": "R-3m", "property": "electric field gradients and quadrupole couplings", "method": {"name": "r²SCAN+rVV10", "program": "dft", "known_error": "In our tests on 74 crystals, none a known magnet or with a U, 83 quadrupole couplings lay typically 10% from the measured ones, but small ones can be far off, and in four salts with nearly degenerate d orbitals Fe's Mössbauer splittings were mostly 1.6 to 3 times too large."}, "notes": ["The gradients are for atoms at rest. Vzz is the tensor's principal value of largest size. A coupling is the size of eQVzz/h, for the isotope's tabulated quadrupole moment Q (Stone, IAEA, INDC(NDS)-0833, 2021). A site's number counts its element's sites in the structure's order.", "Spin–orbit coupling is left out, which can move the gradients at and beside Pu and Sn. In our tests it moved some heavy elements' by next to nothing, and Bi's in Bi₂Se₃ by over half.", "The gradients are those of the magnetic state, whose order, uneven filling of the orbitals or slight distortion can give a site a gradient or an asymmetry that the structure's symmetry forbids. Where it makes a site's atoms differ, the largest is given. An NQR line leaves out the hyperfine field of that order, which would split it.", "The remaining notes are on the crystal's structure and ground state.", "A partly filled 5f shell has several states in r²SCAN, and a calculation can end in one that is up to 0.1 eV per atom above the lowest, with another gap and another ranking of the magnetic orders.", "r²SCAN puts the filled 5f levels of plutonium too high and the empty ones too low, which can close a gap, and then makes its magnetic order unreliable.", "r²SCAN+rVV10 can give a metal moments that are too large, or that the real one lacks, and can choose the wrong order."], "caution": "Some of these results are doubtful; see the notes after them.", "structure": {"cell": {"a": 8.333, "c": 20.493}, "sites": [["Na", "9d", 0.5, 0, 0.5], ["Pu", "9e", 0.5, 0, 0], ["Sn", "3a", 0, 0, 0], ["Se", "6c", 0, 0, 0.2541], ["Se", "18h", 0.1593, 0.8407, 0.0758]], "relaxed_in": "r²SCAN+rVV10", "starting_structure": "a calculated one from the Alexandria database"}, "values": {"sites": {"Na": {"Vzz_1e21_V_per_m2": -0.11, "asymmetry": 0.4, "Vzz_axis": "at 46° to its shortest bond (to Se)", "isotope": "23Na", "quadrupole_coupling_size_MHz": 0.284, "highest_NQR_line_MHz": 0.146}, "Pu": {"Vzz_1e21_V_per_m2": null}, "Sn": {"Vzz_1e21_V_per_m2": -2.08, "asymmetry": 0.0}, "Se1": {"Vzz_1e21_V_per_m2": -0.24, "asymmetry": 0.0}, "Se2": {"Vzz_1e21_V_per_m2": 18.0, "asymmetry": 0.01}}}, "ground_state": {"method": "r²SCAN+rVV10", "program": "dft", "energy_above_hull_meV_per_atom": 25, "magnetic_order": "ferromagnetic", "kind_of_order_is_decided_in_this_method": false}, "notes_on_the_results": {"notes": ["In 10²¹ V/m², Vzz comes out as −11.1 (asymmetry 0.01) at Pu. That isn't given as a value, since the f shell may be partly filled, and this calculation can't be relied on for which of its orbitals are filled.", "At Sn, Se1 and Se2, a coarser mesh of k-points may change the gradient by up to a quarter, or by 0.04 × 10²¹ V/m² where it is small.", "The remaining notes are on the crystal's structure and ground state.", "The ground state's moments on plutonium are the spins alone, without the orbital moments that spin–orbit coupling brings. The real moments on plutonium, and their order, may be quite different, or they may vanish.", "The magnetic order is undecided, since the lowest states are too close to rank with confidence.", "Spin–orbit coupling takes the ground state's density of states at the Fermi level from 0.43 to 0.54 per eV per atom."]}, "run_times": {"this_property": ["r²SCAN+rVV10 single point with electric field gradients, 2 runs (15 atoms, spin-polarised): 95 s (6×6×6 k-mesh) and 3.2 min (8×8×8 k-mesh) on 16 vCPUs (Intel Xeon)."]}}